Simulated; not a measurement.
{"formula": "TeSe5", "space_group": "C2", "property": "point defect", "of": {"defect": "interstitial H"}, "method": {"name": "r²SCAN+rVV10 supercell at one k-point, searched from several starting structures in PBEsol, corrected for its size, and set against HSE06's band edges", "program": "VASP 6.6.1, with our DFT code for the band edges and the permittivity, and pydefect 0.10.1 for the correction", "known_error": "This sort of defect wasn't checked systematically, but donors' levels deeper than 0.1 eV were 0.4 eV from measured ones on average, and anion vacancies' 0.6 eV; formation energies were 0.5 eV off for Schottky and Frenkel pairs, nearly all in halides, and a like calculation of neutral oxygen vacancies was 0.8 eV off."}, "notes": ["Charges from +1 to −1 were calculated, in a supercell of 48 atoms whose images lie 11.4 Å apart. There, at one mean-value k-point, away from Γ, VASP relaxed 13 defect structures with PBEsol, and then, with r²SCAN+rVV10, the best at each charge that the defect held. A relaxation stops, often at its first step in the second functional, once it is predicted to gain under 4 meV more in the first or 8 meV in the second, and that gain is counted. One that runs out of steps may have up to 50 meV left. The size correction (after Kumagai and Oba) uses a static permittivity of 12.1 to 19.0 by axis.", "H₂ is taken as no richer than at 1000 K and 1 bar, and all else is at 0 K.", "Only its likeliest places were calculated, so a lower one may have been missed. Only the nearest neighbours are listed, so longer bonds may be left out.", "The remaining notes are on the crystal's structure and ground state.", "Without spin–orbit coupling, a narrow gap in r²SCAN+rVV10 of a compound of Sb, Te, Hg or Tl can be too wide as well as too narrow."], "structure": {"cell": {"a": 7.542, "b": 4.278, "c": 10.382, "beta": 90.66}, "sites": [["Te", "2a", 0, 0, 0], ["Se", "2b", 0, 0.9516, 0.5], ["Se", "4c", 0.1146, 0.6126, 0.3391], ["Se", "4c", 0.1149, 0.6164, 0.824]], "relaxed_in": "r²SCAN+rVV10", "starting_structure": "a calculated one, made by putting other elements into a structure from the Materials Project or the Crystallography Open Database and relaxing it with the learned potential PET-OMat"}, "values": {"host_band_gap_eV": 1.38, "stable_charges": [1, -1], "transition_levels": [{"charges": "+1/-1", "above_valence_band_eV": 0.7, "below_conduction_band_eV": 0.68}], "formation_energy_with_fermi_level_at_valence_band_top_eV": {"+1": 0.91, "0": 2.02, "-1": 2.32}, "formation_energy_with_fermi_level_in_mid_gap_eV": 1.6, "growth_for_these_energies": {"favours_the_defect": "most", "chemical_potentials_from_elements_at_0_K_eV": {"H": -0.71}, "in_equilibrium_with": ["H₂ gas at 1000 K and 1 bar"]}, "capture_of_a_carrier": {"charge_before": 0, "captures": "electron", "zero_phonon_line_eV": 1.08, "relaxation_energy_eV": 0.12, "mean_phonon_energy_meV": 45, "huang_rhys_factor": null, "classical_barrier_to_nonradiative_capture_eV": 1.93, "emission_peak_if_radiative_eV": 0.96, "emission_width_at_300_K_eV": 0.21}}, "ground_state": {"method": "r²SCAN+rVV10", "program": "our DFT code", "energy_above_hull_meV_per_atom": 1, "magnetic_order": "none"}, "notes_on_the_results": {"notes": ["Aligned by the mean electrostatic potential, HSE06's valence-band top lies 0.20 eV below r²SCAN+rVV10's, and its conduction-band bottom 0.27 eV above r²SCAN+rVV10's, whose gap is 0.90 eV with the supercell's settings. These values leave out spin–orbit coupling, which narrows the ground state's gap by 0.03 eV. Unless it is said below, a deep level stays put while those edges move, so its depth changes by that edge's shift.", "The level (+1/−1) takes more than one electron at once (negative U), and there the charge 0 lies 0.40 eV higher.", "At a charge of +1, it has 1 Se at 1.50 Å. At a charge of −1, it has 1 Se at 1.49 Å, and one Se atom has moved 1.4 Å away from it.", "At a charge of 0 the defect can capture an electron from the conduction-band bottom, which frees 1.08 eV. The atoms then move, by 3.7 amu^½ Å in mass-weighted distance, and give 0.12 eV to phonons, so the emission peaks at 0.96 eV. By the forces that set off that motion, the phonons' mean energy is 45 meV, and so the Huang–Rhys factor is 2.6. That makes the band 0.17 eV wide at half its height in the cold, and 0.21 eV at 300 K. The two states' parabolas cross 1.9 eV up, which is the classical barrier to capture without light. Any error in HSE06's gap passes into these energies. This capture is at the level (0/−1), 0.30 eV above the valence-band top and 1.08 eV below the conduction-band bottom. That isn't among the levels above, since the state at a charge of 0 misses being stable by 0.40 eV where it comes nearest. In that state, with one unpaired electron and 53% of the atoms' spin on three Se, it has 1 Se at 1.49 Å, and one Se atom has moved 1.5 Å away from it. Stiff modes rule the phonons' mean energy, and far softer ones the atoms' motion, so that Huang–Rhys factor can't be trusted. In our tests in GaN, this method's emission peaks were 0.15 to 0.9 eV too low.", "H is bonded at −1 as it is at +1, so it isn't a hydride there, and the two electrons are on the host.", "The remaining notes are on the crystal's structure and ground state.", "The crystal's relaxation began in space group P1 with 6 atoms in the primitive cell, and ended within 0.03 Å of the higher symmetry of space group C2."]}, "run_times": {"this_property": ["Our DFT code, r²SCAN single point, 2 runs (6 atoms): 14 s (60 k-points) and 28 s (252 k-points) on 4 vCPUs (Intel Xeon).", "Our DFT code, r²SCAN single point with band energies, 5 runs (6 atoms): from 8 s (60 k-points, bands at 15 k-points) to 53 s (60 k-points, bands at 166 k-points) on 4 vCPUs, summing to 2.1 min.", "Our DFT code, HSE06 single point with band energies (6 atoms, 96 k-points, bands at 7 k-points): 2.3 min on 16 vCPUs (Intel Xeon).", "Our DFT code, r²SCAN DFPT Γ-point phonons, permittivity and Born charges with their ground state (6 atoms, 168 k-points, 1,014-point k-mesh for the density and further k-points of its own for the field's response): 5.0 min on 16 vCPUs (Intel Xeon).", "pydefect, finite-size charge corrections, 15 runs: 2 to 4 s each on 4 vCPUs, summing to 37 s.", "Its runs, timed or not, include those on the perfect crystal, and any on an element, but not those behind its hull of competing phases."]}}